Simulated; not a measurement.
{"series": "dissociative adsorption, as the face changes (reaction: SiH₂Cl₂(g) → SiH₂Cl* + Cl*; crystal: Si; cover of the other sites: H; site's atoms: Ge and Ge)", "what_changes": "the face", "about": "These values are gathered from the members' own records, and the series may have further members that aren't given here. A pair of members is compared in the methods that have both. The methods disagree on it if two put it in opposite orders, each by more than any stated margin, and it's otherwise too close to tell if one is within that margin. Signs are counted likewise. A percentage is null where the mean size is within the margin. Agreement between methods doesn't show that they're right.", "quantities": [{"quantity": "the barrier from the lowest earlier minimum on the surface to the saddle, in eV", "methods_and_checks": [{"for": ["(001)-2×1 with rebonded SB steps, at two neighbouring rebonded atoms at a step's foot (bare Ge and bare Ge)", "(001)-2×1, at the two atoms of one dimer (bare Ge and bare Ge)"], "about": "Plane-wave PAW DFT on slabs in the DFT code, with no zero-point terms. A learned potential proposed the structures, r²SCAN+rVV10 converged them, and any other method is a single point on those. This sort of step missed our check against measurements. Against 3 measured activation energies of hydrides' and HCl's sticking on Si(001) and Ge(001), with zero-point terms added and the lowest of our mechanisms for each, r²SCAN+rVV10 was off by 0.33 eV on average (98% of their mean size), and too low in each. On the same structures the error was 0.26 eV (77%) in HSE06-D3(BJ), 0.21 eV (62%) in rev-vdW-DF2, 0.19 eV (57%) in RPBE. An apparent activation energy of sticking is only a rough measure of the saddle's energy from the gas. RPBE has no dispersion term, so can put a state that dispersion binds, as it does a large adsorbed molecule, far too high. The methods' agreement is therefore also counted without it."}, {"for": ["(110), at two bonded surface atoms (bare Ge and bare Ge)"], "about": "Plane-wave PAW DFT on slabs in the DFT code, with no zero-point terms. A learned potential proposed the structures, r²SCAN+rVV10 converged them, and any other method is a single point on those. This sort of step missed our check against measurements. Against 3 measured activation energies of hydrides' and HCl's sticking on Si(001) and Ge(001), with zero-point terms added and the lowest of our mechanisms for each, r²SCAN+rVV10 was off by 0.33 eV on average (98% of their mean size), and too low in each. On the same structures the error was 0.26 eV (77%) in HSE06-D3(BJ), 0.21 eV (62%) in rev-vdW-DF2, 0.19 eV (57%) in RPBE. An apparent activation energy of sticking is only a rough measure of the saddle's energy from the gas. RPBE has no dispersion term, so can put a state that dispersion binds, as it does a large adsorbed molecule, far too high. The methods' agreement is therefore also counted without it. A value “on a cluster” is a hybrid's on the slab, corrected to the named method on a cluster that is cut from it, and so isn't independent of that hybrid's."}], "members": [{"member": "(001)-2×1 with rebonded SB steps, at two neighbouring rebonded atoms at a step's foot (bare Ge and bare Ge)", "r²SCAN+rVV10": 0.16, "HSE06-D3(BJ)": 0.17, "rev-vdW-DF2": 0.25, "RPBE": 0.34}, {"member": "(001)-2×1, at the two atoms of one dimer (bare Ge and bare Ge)", "r²SCAN+rVV10": 0.29, "HSE06-D3(BJ)": 0.3, "rev-vdW-DF2": 0.38, "RPBE": 0.44, "ωB97M-V": 0.42}, {"member": "(110), at two bonded surface atoms (bare Ge and bare Ge)", "r²SCAN+rVV10": 0.37, "CCSD(T) on a cluster": 0.46, "HSE06-D3(BJ)": 0.38, "rev-vdW-DF2": 0.45, "RPBE": 0.54, "ωB97M-V on a cluster": 0.47}], "agreement": {"margin": 0.03, "all methods but RPBE and CCSD(T) on a cluster and ωB97M-V on a cluster": {"on_each_member's_sign": {"agree": 3, "disagree": 0}, "on_each_pair's_order": {"agree": 3, "disagree": 0}}, "all methods": {"on_each_member's_sign": {"agree": 3, "disagree": 0}, "on_each_pair's_order": {"agree": 3, "disagree": 0}}, "HSE06-D3(BJ) against r²SCAN+rVV10": {"on_each_member's_sign": {"agree": 3, "disagree": 0}, "on_each_pair's_order": {"agree": 3, "disagree": 0}, "mean_difference": 0.01, "mean_absolute_difference_as_percent_of_the_mean_size": 3.7, "mean_absolute_difference_in_changes_between_members_as_percent_of_their_mean_size": 0.0}, "rev-vdW-DF2 against r²SCAN+rVV10": {"on_each_member's_sign": {"agree": 3, "disagree": 0}, "on_each_pair's_order": {"agree": 3, "disagree": 0}, "mean_difference": 0.0867, "mean_absolute_difference_as_percent_of_the_mean_size": 31.7, "mean_absolute_difference_in_changes_between_members_as_percent_of_their_mean_size": 4.8}, "RPBE against r²SCAN+rVV10": {"on_each_member's_sign": {"agree": 3, "disagree": 0}, "on_each_pair's_order": {"agree": 3, "disagree": 0}, "mean_difference": 0.167, "mean_absolute_difference_as_percent_of_the_mean_size": 61.0, "mean_absolute_difference_in_changes_between_members_as_percent_of_their_mean_size": 14.3}}}, {"quantity": "the largest rise on the whole way from the reactants to the products, any desorption included, in eV", "methods_and_checks": [{"for": ["(001)-2×1 with rebonded SB steps, at two neighbouring rebonded atoms at a step's foot (bare Ge and bare Ge)", "(001)-2×1, at the two atoms of one dimer (bare Ge and bare Ge)"], "about": "Plane-wave PAW DFT on slabs in the DFT code, with no zero-point terms. A learned potential proposed the structures, r²SCAN+rVV10 converged them, and any other method is a single point on those. This sort of step missed our check against measurements. Against 3 measured activation energies of hydrides' and HCl's sticking on Si(001) and Ge(001), with zero-point terms added and the lowest of our mechanisms for each, r²SCAN+rVV10 was off by 0.33 eV on average (98% of their mean size), and too low in each. On the same structures the error was 0.26 eV (77%) in HSE06-D3(BJ), 0.21 eV (62%) in rev-vdW-DF2, 0.19 eV (57%) in RPBE. An apparent activation energy of sticking is only a rough measure of the saddle's energy from the gas. RPBE has no dispersion term, so can put a state that dispersion binds, as it does a large adsorbed molecule, far too high. The methods' agreement is therefore also counted without it."}, {"for": ["(110), at two bonded surface atoms (bare Ge and bare Ge)"], "about": "Plane-wave PAW DFT on slabs in the DFT code, with no zero-point terms. A learned potential proposed the structures, r²SCAN+rVV10 converged them, and any other method is a single point on those. This sort of step missed our check against measurements. Against 3 measured activation energies of hydrides' and HCl's sticking on Si(001) and Ge(001), with zero-point terms added and the lowest of our mechanisms for each, r²SCAN+rVV10 was off by 0.33 eV on average (98% of their mean size), and too low in each. On the same structures the error was 0.26 eV (77%) in HSE06-D3(BJ), 0.21 eV (62%) in rev-vdW-DF2, 0.19 eV (57%) in RPBE. An apparent activation energy of sticking is only a rough measure of the saddle's energy from the gas. RPBE has no dispersion term, so can put a state that dispersion binds, as it does a large adsorbed molecule, far too high. The methods' agreement is therefore also counted without it. A value “on a cluster” is a hybrid's on the slab, corrected to the named method on a cluster that is cut from it, and so isn't independent of that hybrid's."}], "members": [{"member": "(001)-2×1 with rebonded SB steps, at two neighbouring rebonded atoms at a step's foot (bare Ge and bare Ge)", "r²SCAN+rVV10": 0.16, "HSE06-D3(BJ)": 0.17, "rev-vdW-DF2": 0.25, "RPBE": 0.34}, {"member": "(001)-2×1, at the two atoms of one dimer (bare Ge and bare Ge)", "r²SCAN+rVV10": 0.29, "HSE06-D3(BJ)": 0.3, "rev-vdW-DF2": 0.38, "RPBE": 0.52, "ωB97M-V": 0.42}, {"member": "(110), at two bonded surface atoms (bare Ge and bare Ge)", "r²SCAN+rVV10": 0.37, "CCSD(T) on a cluster": 0.46, "HSE06-D3(BJ)": 0.38, "rev-vdW-DF2": 0.45, "RPBE": 0.76, "ωB97M-V on a cluster": 0.47}], "agreement": {"margin": 0.03, "all methods but RPBE and CCSD(T) on a cluster and ωB97M-V on a cluster": {"on_each_member's_sign": {"agree": 3, "disagree": 0}, "on_each_pair's_order": {"agree": 3, "disagree": 0}}, "all methods": {"on_each_member's_sign": {"agree": 3, "disagree": 0}, "on_each_pair's_order": {"agree": 3, "disagree": 0}}, "HSE06-D3(BJ) against r²SCAN+rVV10": {"on_each_member's_sign": {"agree": 3, "disagree": 0}, "on_each_pair's_order": {"agree": 3, "disagree": 0}, "mean_difference": 0.01, "mean_absolute_difference_as_percent_of_the_mean_size": 3.7, "mean_absolute_difference_in_changes_between_members_as_percent_of_their_mean_size": 0.0}, "rev-vdW-DF2 against r²SCAN+rVV10": {"on_each_member's_sign": {"agree": 3, "disagree": 0}, "on_each_pair's_order": {"agree": 3, "disagree": 0}, "mean_difference": 0.0867, "mean_absolute_difference_as_percent_of_the_mean_size": 31.7, "mean_absolute_difference_in_changes_between_members_as_percent_of_their_mean_size": 4.8}, "RPBE against r²SCAN+rVV10": {"on_each_member's_sign": {"agree": 3, "disagree": 0}, "on_each_pair's_order": {"agree": 3, "disagree": 0}, "mean_difference": 0.267, "mean_absolute_difference_as_percent_of_the_mean_size": 97.6, "mean_absolute_difference_in_changes_between_members_as_percent_of_their_mean_size": 100.0}}}, {"quantity": "the saddle's energy from the gas, in eV", "methods_and_checks": [{"for": ["(001)-2×1 with rebonded SB steps, at two neighbouring rebonded atoms at a step's foot (bare Ge and bare Ge)", "(001)-2×1, at the two atoms of one dimer (bare Ge and bare Ge)"], "about": "Plane-wave PAW DFT on slabs in the DFT code, with no zero-point terms. A learned potential proposed the structures, r²SCAN+rVV10 converged them, and any other method is a single point on those. This sort of step missed our check against measurements. Against 3 measured activation energies of hydrides' and HCl's sticking on Si(001) and Ge(001), with zero-point terms added and the lowest of our mechanisms for each, r²SCAN+rVV10 was off by 0.33 eV on average (98% of their mean size), and too low in each. On the same structures the error was 0.26 eV (77%) in HSE06-D3(BJ), 0.21 eV (62%) in rev-vdW-DF2, 0.19 eV (57%) in RPBE. An apparent activation energy of sticking is only a rough measure of the saddle's energy from the gas. RPBE has no dispersion term, so can put a state that dispersion binds, as it does a large adsorbed molecule, far too high. The methods' agreement is therefore also counted without it."}, {"for": ["(110), at two bonded surface atoms (bare Ge and bare Ge)"], "about": "Plane-wave PAW DFT on slabs in the DFT code, with no zero-point terms. A learned potential proposed the structures, r²SCAN+rVV10 converged them, and any other method is a single point on those. This sort of step missed our check against measurements. Against 3 measured activation energies of hydrides' and HCl's sticking on Si(001) and Ge(001), with zero-point terms added and the lowest of our mechanisms for each, r²SCAN+rVV10 was off by 0.33 eV on average (98% of their mean size), and too low in each. On the same structures the error was 0.26 eV (77%) in HSE06-D3(BJ), 0.21 eV (62%) in rev-vdW-DF2, 0.19 eV (57%) in RPBE. An apparent activation energy of sticking is only a rough measure of the saddle's energy from the gas. RPBE has no dispersion term, so can put a state that dispersion binds, as it does a large adsorbed molecule, far too high. The methods' agreement is therefore also counted without it. A value “on a cluster” is a hybrid's on the slab, corrected to the named method on a cluster that is cut from it, and so isn't independent of that hybrid's."}], "members": [{"member": "(001)-2×1 with rebonded SB steps, at two neighbouring rebonded atoms at a step's foot (bare Ge and bare Ge)", "r²SCAN+rVV10": -0.26, "HSE06-D3(BJ)": -0.43, "rev-vdW-DF2": -0.36, "RPBE": 0.34}, {"member": "(001)-2×1, at the two atoms of one dimer (bare Ge and bare Ge)", "r²SCAN+rVV10": -0.13, "HSE06-D3(BJ)": -0.23, "rev-vdW-DF2": -0.01, "RPBE": 0.52, "ωB97M-V": -0.1}, {"member": "(110), at two bonded surface atoms (bare Ge and bare Ge)", "r²SCAN+rVV10": -0.01, "CCSD(T) on a cluster": 0.04, "HSE06-D3(BJ)": -0.12, "rev-vdW-DF2": 0.1, "RPBE": 0.76, "ωB97M-V on a cluster": -0.01}], "agreement": {"margin": 0.03, "all methods but RPBE and CCSD(T) on a cluster and ωB97M-V on a cluster": {"on_each_member's_sign": {"agree": 1, "disagree": 1, "too_close_to_tell": 1}, "on_each_pair's_order": {"agree": 3, "disagree": 0}}, "all methods": {"on_each_member's_sign": {"agree": 0, "disagree": 3}, "on_each_pair's_order": {"agree": 3, "disagree": 0}}, "HSE06-D3(BJ) against r²SCAN+rVV10": {"on_each_member's_sign": {"agree": 2, "disagree": 0, "too_close_to_tell": 1}, "on_each_pair's_order": {"agree": 3, "disagree": 0}, "mean_difference": -0.127, "mean_absolute_difference_as_percent_of_the_mean_size": 95.0, "mean_absolute_difference_in_changes_between_members_as_percent_of_their_mean_size": 28.0}, "rev-vdW-DF2 against r²SCAN+rVV10": {"on_each_member's_sign": {"agree": 1, "disagree": 0, "too_close_to_tell": 2}, "on_each_pair's_order": {"agree": 3, "disagree": 0}, "mean_difference": 0.0433, "mean_absolute_difference_as_percent_of_the_mean_size": 82.5, "mean_absolute_difference_in_changes_between_members_as_percent_of_their_mean_size": 88.0}, "RPBE against r²SCAN+rVV10": {"on_each_member's_sign": {"agree": 0, "disagree": 2, "too_close_to_tell": 1}, "on_each_pair's_order": {"agree": 3, "disagree": 0}, "mean_difference": 0.673, "mean_absolute_difference_as_percent_of_the_mean_size": 505.0, "mean_absolute_difference_in_changes_between_members_as_percent_of_their_mean_size": 68.0}}}, {"quantity": "the adsorption energy, in eV", "methods_and_checks": [{"for": ["(001)-2×1 with rebonded SB steps, at two neighbouring rebonded atoms at a step's foot (bare Ge and bare Ge)", "(001)-2×1, at the two atoms of one dimer (bare Ge and bare Ge)"], "about": "Plane-wave PAW DFT on slabs in the DFT code, with no zero-point terms. A learned potential proposed the structures, r²SCAN+rVV10 converged them, and any other method is a single point on those. This sort of step missed our check against measurements. Against 3 measured activation energies of hydrides' and HCl's sticking on Si(001) and Ge(001), with zero-point terms added and the lowest of our mechanisms for each, r²SCAN+rVV10 was off by 0.33 eV on average (98% of their mean size), and too low in each. On the same structures the error was 0.26 eV (77%) in HSE06-D3(BJ), 0.21 eV (62%) in rev-vdW-DF2, 0.19 eV (57%) in RPBE. An apparent activation energy of sticking is only a rough measure of the saddle's energy from the gas. RPBE has no dispersion term, so can put a state that dispersion binds, as it does a large adsorbed molecule, far too high. The methods' agreement is therefore also counted without it."}, {"for": ["(110), at two bonded surface atoms (bare Ge and bare Ge)"], "about": "Plane-wave PAW DFT on slabs in the DFT code, with no zero-point terms. A learned potential proposed the structures, r²SCAN+rVV10 converged them, and any other method is a single point on those. This sort of step missed our check against measurements. Against 3 measured activation energies of hydrides' and HCl's sticking on Si(001) and Ge(001), with zero-point terms added and the lowest of our mechanisms for each, r²SCAN+rVV10 was off by 0.33 eV on average (98% of their mean size), and too low in each. On the same structures the error was 0.26 eV (77%) in HSE06-D3(BJ), 0.21 eV (62%) in rev-vdW-DF2, 0.19 eV (57%) in RPBE. An apparent activation energy of sticking is only a rough measure of the saddle's energy from the gas. RPBE has no dispersion term, so can put a state that dispersion binds, as it does a large adsorbed molecule, far too high. The methods' agreement is therefore also counted without it. A value “on a cluster” is a hybrid's on the slab, corrected to the named method on a cluster that is cut from it, and so isn't independent of that hybrid's."}], "members": [{"member": "(001)-2×1 with rebonded SB steps, at two neighbouring rebonded atoms at a step's foot (bare Ge and bare Ge)", "r²SCAN+rVV10": -0.42, "HSE06-D3(BJ)": -0.61, "rev-vdW-DF2": -0.61, "RPBE": 0.0}, {"member": "(001)-2×1, at the two atoms of one dimer (bare Ge and bare Ge)", "r²SCAN+rVV10": -0.41, "HSE06-D3(BJ)": -0.53, "rev-vdW-DF2": -0.39, "RPBE": 0.08, "ωB97M-V": -0.53}, {"member": "(110), at two bonded surface atoms (bare Ge and bare Ge)", "r²SCAN+rVV10": -0.37, "CCSD(T) on a cluster": -0.42, "HSE06-D3(BJ)": -0.5, "rev-vdW-DF2": -0.35, "RPBE": 0.22, "ωB97M-V on a cluster": -0.48}], "agreement": {"margin": 0.03, "all methods but RPBE and CCSD(T) on a cluster and ωB97M-V on a cluster": {"on_each_member's_sign": {"agree": 3, "disagree": 0}, "on_each_pair's_order": {"agree": 1, "disagree": 0, "too_close_to_tell": 2}}, "all methods": {"on_each_member's_sign": {"agree": 0, "disagree": 2, "too_close_to_tell": 1}, "on_each_pair's_order": {"agree": 1, "disagree": 0, "too_close_to_tell": 2}}, "HSE06-D3(BJ) against r²SCAN+rVV10": {"on_each_member's_sign": {"agree": 3, "disagree": 0}, "on_each_pair's_order": {"agree": 1, "disagree": 0, "too_close_to_tell": 2}, "mean_difference": -0.147, "mean_absolute_difference_as_percent_of_the_mean_size": 36.7, "mean_absolute_difference_in_changes_between_members_as_percent_of_their_mean_size": 140.0}, "rev-vdW-DF2 against r²SCAN+rVV10": {"on_each_member's_sign": {"agree": 3, "disagree": 0}, "on_each_pair's_order": {"agree": 2, "disagree": 0, "too_close_to_tell": 1}, "mean_difference": -0.05, "mean_absolute_difference_as_percent_of_the_mean_size": 19.2, "mean_absolute_difference_in_changes_between_members_as_percent_of_their_mean_size": 420.0}, "RPBE against r²SCAN+rVV10": {"on_each_member's_sign": {"agree": 0, "disagree": 2, "too_close_to_tell": 1}, "on_each_pair's_order": {"agree": 2, "disagree": 0, "too_close_to_tell": 1}, "mean_difference": 0.5, "mean_absolute_difference_as_percent_of_the_mean_size": 125.0, "mean_absolute_difference_in_changes_between_members_as_percent_of_their_mean_size": 340.0}}}, {"quantity": "the reaction energy, in eV", "methods_and_checks": [{"for": ["(001)-2×1 with rebonded SB steps, at two neighbouring rebonded atoms at a step's foot (bare Ge and bare Ge)", "(001)-2×1, at the two atoms of one dimer (bare Ge and bare Ge)"], "about": "Plane-wave PAW DFT on slabs in the DFT code, with no zero-point terms. A learned potential proposed the structures, r²SCAN+rVV10 converged them, and any other method is a single point on those. This sort of step missed our check against measurements. Against 3 measured activation energies of hydrides' and HCl's sticking on Si(001) and Ge(001), with zero-point terms added and the lowest of our mechanisms for each, r²SCAN+rVV10 was off by 0.33 eV on average (98% of their mean size), and too low in each. On the same structures the error was 0.26 eV (77%) in HSE06-D3(BJ), 0.21 eV (62%) in rev-vdW-DF2, 0.19 eV (57%) in RPBE. An apparent activation energy of sticking is only a rough measure of the saddle's energy from the gas. RPBE has no dispersion term, so can put a state that dispersion binds, as it does a large adsorbed molecule, far too high. The methods' agreement is therefore also counted without it."}, {"for": ["(110), at two bonded surface atoms (bare Ge and bare Ge)"], "about": "Plane-wave PAW DFT on slabs in the DFT code, with no zero-point terms. A learned potential proposed the structures, r²SCAN+rVV10 converged them, and any other method is a single point on those. This sort of step missed our check against measurements. Against 3 measured activation energies of hydrides' and HCl's sticking on Si(001) and Ge(001), with zero-point terms added and the lowest of our mechanisms for each, r²SCAN+rVV10 was off by 0.33 eV on average (98% of their mean size), and too low in each. On the same structures the error was 0.26 eV (77%) in HSE06-D3(BJ), 0.21 eV (62%) in rev-vdW-DF2, 0.19 eV (57%) in RPBE. An apparent activation energy of sticking is only a rough measure of the saddle's energy from the gas. RPBE has no dispersion term, so can put a state that dispersion binds, as it does a large adsorbed molecule, far too high. The methods' agreement is therefore also counted without it. A value “on a cluster” is a hybrid's on the slab, corrected to the named method on a cluster that is cut from it, and so isn't independent of that hybrid's."}], "members": [{"member": "(001)-2×1 with rebonded SB steps, at two neighbouring rebonded atoms at a step's foot (bare Ge and bare Ge)", "r²SCAN+rVV10": -1.87, "HSE06-D3(BJ)": -2.1, "rev-vdW-DF2": -1.8, "RPBE": -1.19}, {"member": "(001)-2×1, at the two atoms of one dimer (bare Ge and bare Ge)", "r²SCAN+rVV10": -1.68, "HSE06-D3(BJ)": -1.87, "rev-vdW-DF2": -1.44, "RPBE": -0.86, "ωB97M-V": -1.79}, {"member": "(110), at two bonded surface atoms (bare Ge and bare Ge)", "r²SCAN+rVV10": -1.63, "CCSD(T) on a cluster": -1.76, "HSE06-D3(BJ)": -1.83, "rev-vdW-DF2": -1.38, "RPBE": -0.59, "ωB97M-V on a cluster": -1.76}], "agreement": {"margin": 0.03, "all methods but RPBE and CCSD(T) on a cluster and ωB97M-V on a cluster": {"on_each_member's_sign": {"agree": 3, "disagree": 0}, "on_each_pair's_order": {"agree": 3, "disagree": 0}}, "all methods": {"on_each_member's_sign": {"agree": 3, "disagree": 0}, "on_each_pair's_order": {"agree": 3, "disagree": 0}}, "HSE06-D3(BJ) against r²SCAN+rVV10": {"on_each_member's_sign": {"agree": 3, "disagree": 0}, "on_each_pair's_order": {"agree": 3, "disagree": 0}, "mean_difference": -0.207, "mean_absolute_difference_as_percent_of_the_mean_size": 12.0, "mean_absolute_difference_in_changes_between_members_as_percent_of_their_mean_size": 16.7}, "rev-vdW-DF2 against r²SCAN+rVV10": {"on_each_member's_sign": {"agree": 3, "disagree": 0}, "on_each_pair's_order": {"agree": 3, "disagree": 0}, "mean_difference": 0.187, "mean_absolute_difference_as_percent_of_the_mean_size": 10.8, "mean_absolute_difference_in_changes_between_members_as_percent_of_their_mean_size": 75.0}, "RPBE against r²SCAN+rVV10": {"on_each_member's_sign": {"agree": 3, "disagree": 0}, "on_each_pair's_order": {"agree": 3, "disagree": 0}, "mean_difference": 0.847, "mean_absolute_difference_as_percent_of_the_mean_size": 49.0, "mean_absolute_difference_in_changes_between_members_as_percent_of_their_mean_size": 150.0}}}]}